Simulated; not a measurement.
{"formula": "RbScGeSe3", "space_group": "P2_1/m", "property": "band gap under pressure", "method": {"name": "r²SCAN+rVV10, from cells of slightly less and more volume with the shape and atoms relaxed, at 0 K", "program": "dft", "known_error": "In our tests of r²SCAN on nine mostly stiff crystals without moments, the gap's dE/d ln V was on average 1.0 eV from the measured one and its dE/dP 7 meV per GPa, though a soft crystal's error per GPa can be many times that."}, "notes": ["The remaining notes are on the crystal's structure and ground state.", "The gap in r²SCAN+rVV10 is typically 20 to 30% too narrow, by our tests."], "caution": "Some of these results are doubtful; see the notes after them.", "values": {"gap_slope_with_pressure_meV_per_GPa": 11.3, "gap_slope_with_log_volume_eV": -0.33, "least_direct_gap_slope_with_log_volume_eV": -0.59, "hydrostatic_bulk_modulus_GPa": 29.2}, "structure": {"cell": {"a": 8.657, "b": 3.894, "c": 10.788, "beta": 111.7}, "sites": [["Rb", "2e", 0.2246, 0.25, 0.2715], ["Sc", "2e", 0.6282, 0.25, 0.1537], ["Ge", "2e", 0.1284, 0.25, 0.5581], ["Se", "2e", 0.1309, 0.25, 0.7846], ["Se", "2e", 0.6013, 0.25, 0.8998], ["Se", "2e", 0.6635, 0.25, 0.4185]], "relaxed_in": "r²SCAN+rVV10", "starting_structure": "a calculated one from the Open Quantum Materials Database"}, "ground_state": {"method": "r²SCAN+rVV10", "program": "dft", "energy_above_hull_meV_per_atom": 5, "band_gap_eV": 1.23, "magnetic_order": "none"}, "notes_on_the_results": {"notes": ["With 2% less and more volume (steps of 0.02 in ln V), and the shape and atoms relaxed, the pressure changes by +0.62 and −0.55 GPa, which is a bulk modulus of 29.2 GPa. Each 1% of volume changes a by 0.43%, b by 0.21% and c by 0.39%, and the angles too.", "The r²SCAN+rVV10 gap changes by +6 meV when squeezed and by −7 meV when stretched, so dE/d ln V is −0.33 eV and dE/dP is 11.3 meV per GPa.", "The least direct gap changes by +11 meV when squeezed and by −13 meV when stretched, so its dE/d ln V is −0.59 eV and its dE/dP is 20.2 meV per GPa.", "A slope of under 1 eV in the volume is within the method's error, so even its sign is unsure."]}, "run_times": {"this_property": ["r²SCAN+rVV10 relaxation in a fixed cell, 7 runs (12 atoms, 120 k-points): from 15 s (3 steps) to 29 s (4 steps) on 16 vCPUs, summing to 2.6 min.", "r²SCAN+rVV10 single point with band energies, 3 runs (12 atoms, bands at 59 k-points): from 6 s (32 k-points) to 10 s (30 k-points) on 16 vCPUs, summing to 22 s.", "Together these used 47 vCPU-minutes."]}}